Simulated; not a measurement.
{"formula": "Nb6RuPd", "space_group": "I4/mmm", "property": "relaxed structure and formation energy", "method": {"name": "r²SCAN", "program": "dft", "known_error": "On alloys and other crystals with few anions or none in our tests, it missed measured formation enthalpies by 0.05 eV per atom and volumes by 1.5% on average. Its competing phases and elements may have used any of our builds. Put on one zero, their energies agreed within 0.13 meV per atom in nine of ten, but about one magnetic run in fifty ended in another state."}, "notes": ["A learned potential took the relaxation's first steps, and DFT finished it. No distortion of lower symmetry was looked for, except any that an order of spins or orbitals brings, so the crystal may be unstable against one.", "The hull is built from a list of measured and predicted phases of these elements, in the same method. Most of those were relaxed by a learned potential and then loosely by DFT, which in a few left the potential's cell as it was.", "In our tests the cohesive energies of 22 transition metals missed by 0.4 eV per atom on average, and a compound carries its elements' errors in proportion.", "The states at the Fermi level are averaged over about 0.1 eV.", "A label such as Nb1 counts that element's sites, in the structure's order.", "The formation energy is relative to bcc Nb, hcp Ru and fcc Pd (ferromagnetic in r²SCAN, unlike the real metal; the moments lower that metal by about 10 meV per Pd atom).", "Our list of phases has no other structure of this formula, so none was compared."], "structure": {"cell": {"a": 4.608, "c": 12.863}, "sites": [["Nb", "4e", 0, 0, 0.2495], ["Nb", "8g", 0, 0.5, 0.1245], ["Ru", "2a", 0, 0, 0], ["Pd", "2b", 0, 0, 0.5]], "relaxed_in": "r²SCAN", "before_relaxation": {"source": "a calculated one from the Alexandria database", "space_group": "I4/mmm", "cell": {"a": 4.64, "c": 12.916}, "sites": [["Nb", "4e", 0, 0, 0.2495], ["Nb", "8g", 0, 0.5, 0.1247], ["Ru", "2a", 0, 0, 0], ["Pd", "2b", 0, 0, 0.5]]}}, "values": {"formation_energy_eV_per_atom": -0.144, "energy_above_hull_meV_per_atom": 76, "cohesive_energy_eV_per_atom": 6.27, "band_gap_eV": 0.0, "states_at_fermi_level_per_eV_per_atom": 0.86, "unenhanced_sommerfeld_coefficient_mJ_per_K2_per_mol_of_atoms": 2.02, "density_g_per_cm3": 9.3, "volume_Å3_per_atom": 17.07, "magnetic_order": "none", "dimensions_of_bonding": 3, "is_polar": false, "nearest_neighbours_Å": {"Nb–Nb": 2.81, "Nb–Pd": 2.81, "Nb–Ru": 2.81}, "neighbours": {"Nb1": "12 Nb (4 at 2.81, 4 at 2.82 and 4 at 3.26 Å), 1 Ru at 3.21 Å and 1 Pd at 3.22 Å", "Nb2": "2 Ru at 2.81 Å, 2 Pd at 2.81 Å and 10 Nb (4 at 2.81 to 2.82 and 6 at 3.20 to 3.26 Å)", "Ru": "10 Nb (8 at 2.81 and 2 at 3.21 Å) and 4 Pd at 3.26 Å", "Pd": "10 Nb (8 at 2.81 and 2 at 3.22 Å) and 4 Ru at 3.26 Å"}, "lowest_mixture_of_other_formulas": [{"formula": "Nb2Pd", "space_group": "Fmmm", "share_of_atoms": 0.375, "formation_energy_eV_per_atom": -0.244, "structure_is_from": "the Materials Project"}, {"formula": "Nb3Ru", "space_group": "P4/mmm", "share_of_atoms": 0.375, "formation_energy_eV_per_atom": -0.247, "structure_is_from": "OQMD"}, {"formula": "Nb7Ru", "space_group": "I4/mmm", "share_of_atoms": 0.25, "formation_energy_eV_per_atom": -0.143, "structure_is_from": "Alexandria"}], "energy_above_that_mixture_meV_per_atom": 76}, "notes_on_the_results": {"notes": ["No lower state came from starting with parallel or opposed spins."]}, "run_times": {"relaxation_and_ground_state": ["The learned potential PET-MAD, first guess at the structure, which DFT may not use (8 atoms): 8 s on 4 vCPUs (AMD EPYC).", "r²SCAN single point, 12 runs: from 6 s (8 atoms, 256 k-points, light settings) to 31 s (16 atoms, 128 k-points, spin-polarised, light settings) on 4 vCPUs (Intel Xeon), summing to 2.9 min.", "r²SCAN relaxation (8 atoms, 256 k-points, 6 steps): 16 s on 4 vCPUs (Intel Xeon).", "r²SCAN relaxation (8 atoms, 800 k-points, 5 steps): 5 s on 16 vCPUs (AMD EPYC).", "r²SCAN single point with band energies (8 atoms, 400 k-points, bands at 153 k-points): 25 s on 4 vCPUs (Intel Xeon).", "Together these used 16 vCPU-minutes."]}}